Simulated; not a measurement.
{"material": "amorphous SiO₂/largely crystalline HfO₂ with an oxide layer of 50% Eu and 50% Zr", "family": "dipole layers between amorphous silica and largely crystalline hafnia", "design": {"dopant": "Zr", "codopant": "Eu", "share": 50}, "added_cations_1e14_per_cm2": {"Eu": 3.63, "Zr": 3.63}, "method": "Learned potentials made this structure. NEP89 quenched the two films, and PET-MAD relaxed them, and then, with every mass set to 25 u, melted the middle of the stack at 5000 K, held it at 3200 K for 4.5 ps, cooled it to 1400 K in 9 ps and then to 100 K, and relaxed it. r²SCAN in VASP at 420 eV (PAW, Γ point, dipole correction) then relaxed it for up to 12 steps, towards 0.12 eV/Å. Atoms tagged 0 stayed where the potentials put them, and those tagged 2 moved as one body. A threshold shift is the vacuum step of a blank, which is the same stack with a layer of HfO₂, less this stack's. The learned potential is poor for open 4f shells, so it melted Y in place of Eu, and only the DFT relaxation tells the two apart. There Eu is trivalent, with its 4f electrons held in the core, so their levels are left out of the gap. Our DFT code has no PAW file of Eu, Gd or Yb with 4f in the core, so VASP calculated these cells. The undoped ones are our DFT code's.", "check_against_measurements": "This method missed its check: for six elements, differences between mean shifts were 0.32 V off, where 0.25 was allowed and predicting no change gives 0.44. That supports a large change's direction, and not its size. The other quantities are unchecked. No measured shift was compared for Eu. No measured shift was compared for Zr.", "limits": "There is no silicon channel, gate metal or fixed charge, and the layer was put at the interface by hand. The potentials have no explicit long-range electrostatics. PET-MAD's energies favour large dipoles more than r²SCAN's do, so it probably exaggerates differences between layers. The slab's free faces can set its gap. The melt's height is fixed by an assumed volume for each oxide, which the added thickness mostly repeats.", "note": "This is one small glass. Its step scatters from glass to glass by 0.6 to 1.2 V, depending on the layer, so only the mean of many is a prediction. A state's shares are of its weight inside VASP's PAW spheres, and another division would give other shares.", "zero_of_the_shifts": "The blank only adds HfO₂ to HfO₂, which should shift nothing, yet its vacuum step lies 0.26 ± 0.05 V from that of the stack with no layer, for an unknown cause. So the zero of these shifts is unsure by about that much, and those from the blank were mostly more negative than the measured ones.", "threshold_shift_of_all_cells_V": {"mean": -0.274, "standard_error": 0.07, "cells": 127, "mean_from_the_stack_with_no_layer": -0.013}, "r2SCAN": {"vacuum_step_hafnia_less_silica_eV": -3.312, "slab_gap_eV": 2.988, "highest_filled_state_shares": {"Si": 0.01, "O": 0.98, "Hf": 0.0, "Eu": 0.0, "Zr": 0.01}, "lowest_empty_state_shares": {"Si": 0.0, "O": 0.15, "Hf": 0.85, "Eu": 0.0, "Zr": 0.0}, "threshold_shift_V": 1.517, "largest_force_left_eV_per_angstrom": 0.124, "dopants": {"Eu": {"effective_coordination_number": 4.67, "oxygen_bond_angstrom": 2.291, "share_of_its_oxygens_on_Si": 0.62, "share_of_its_oxygens_on_Hf": 0.25}, "Zr": {"effective_coordination_number": 5.11, "oxygen_bond_angstrom": 2.071, "share_of_its_oxygens_on_Si": 0.53, "share_of_its_oxygens_on_Hf": 0.32}}, "Si_O_Si_bridges": 40, "oxygens_on_one_Si": 16, "O_O_bonds": 0}, "structure_from_the_learned_potentials": {"cell_angstrom": [10.5, 10.5, 29.0], "elements": "Si O O Si O O Si O O O O O O O O O O O Si Si O Si O O O O Si Si O O Si O O Si Si O Si O Si Si O O O O Si Si O O O O O O O Si Si O O O Si Si Si O O Si O O O Si O O O Si O O O O Hf O O O O Hf O O O O Hf O O O O O O Hf O Hf O O Hf O O O O Hf Hf Hf Hf Hf O Hf Hf Hf Hf O Hf Hf Hf O Hf O O O O Hf O Hf O O O O O O O O O O Hf O O Hf O Hf O O O O O Eu O Zr O O Eu O O Zr O O Zr Eu O Eu O O O Zr", "tags": "0010011010001101100100001001101110110010011110000110110111001001011101011112112111121122221212222122122211212111212211221112211122121222112221121111111111111111111111", "positions_angstrom": [[9.808, 4.388, 5.894], [6.827, 3.411, 7.688], [8.344, 4.917, 11.765], [0.954, 9.727, 6.341], [6.502, 7.398, 5.345], [4.953, 6.744, 9.732], [2.912, 4.454, 9.012], [2.878, 5.903, 8.25], [8.36, 7.592, 9.658], [0.759, 0.532, 5.355], [5.803, 4.938, 5.897], [9.678, 7.114, 7.349], [5.09, 5.464, 12.188], [6.56, 10.448, 11.496], [9.866, 4.404, 7.508], [3.105, 8.398, 9.147], [9.621, 2.797, 12.595], [4.779, 7.23, 7.182], [6.358, 0.833, 6.329], [9.848, 1.302, 13.138], [8.28, 4.0, 5.499], [10.03, 7.358, 5.786], [0.396, 3.266, 5.401], [7.738, 0.859, 7.228], [6.096, 4.394, 10.04], [0.888, 8.255, 5.66], [6.811, 3.658, 6.091], [9.974, 10.011, 10.755], [3.021, 10.181, 11.264], [4.859, 0.7, 7.045], [10.36, 4.331, 9.072], [2.528, 7.743, 11.69], [7.48, 2.656, 15.1], [3.263, 0.778, 7.48], [5.806, 3.288, 8.898], [3.441, 4.743, 10.551], [3.914, 7.117, 8.525], [10.159, 9.804, 7.363], [6.243, 1.428, 11.006], [6.037, 6.415, 6.54], [4.265, 3.652, 8.506], [5.273, 8.807, 13.508], [6.074, 1.776, 9.422], [1.448, 3.815, 8.946], [4.977, 5.411, 10.626], [0.844, 1.93, 6.206], [7.196, 6.24, 7.699], [6.655, 10.052, 5.348], [10.175, 5.834, 5.219], [2.299, 2.36, 11.393], [10.292, 5.703, 9.886], [2.39, 1.992, 6.769], [0.794, 9.21, 10.185], [3.23, 1.281, 10.734], [7.415, 8.677, 5.742], [0.062, 0.512, 11.917], [9.415, 3.277, 9.936], [3.224, 1.01, 9.109], [9.21, 0.554, 7.875], [8.287, 7.394, 8.117], [8.678, 3.401, 11.408], [6.299, 2.237, 5.484], [8.869, 8.301, 5.098], [2.334, 8.84, 10.508], [10.222, 1.77, 7.406], [5.183, 4.036, 14.313], [7.349, 2.458, 11.553], [6.406, 3.875, 15.324], [7.6, 8.695, 7.385], [9.217, 0.287, 9.51], [2.43, 9.941, 7.009], [1.716, 6.913, 12.908], [8.282, 8.234, 17.907], [9.772, 8.219, 19.924], [10.045, 6.869, 15.798], [6.234, 9.066, 23.891], [0.728, 8.459, 15.803], [2.691, 0.087, 20.21], [2.736, 9.069, 23.893], [0.653, 3.315, 19.22], [9.751, 5.634, 20.111], [9.681, 9.64, 18.331], [2.974, 7.932, 19.273], [4.481, 6.664, 21.888], [1.07, 0.481, 18.139], [1.83, 8.124, 14.094], [4.479, 2.666, 23.465], [9.732, 6.627, 23.849], [0.983, 9.388, 22.079], [2.733, 3.814, 23.902], [7.976, 5.665, 18.057], [6.23, 1.373, 23.835], [5.949, 2.564, 19.511], [2.733, 0.003, 22.359], [0.975, 1.418, 21.88], [6.235, 0.004, 22.362], [4.479, 1.413, 21.879], [8.324, 0.718, 17.864], [9.734, 0.008, 22.365], [9.734, 9.071, 23.897], [8.28, 3.326, 19.168], [4.484, 9.386, 22.073], [7.983, 1.417, 21.883], [4.484, 7.92, 23.469], [1.175, 1.554, 19.835], [7.806, 1.453, 19.71], [0.98, 2.666, 23.469], [6.402, 4.274, 18.615], [6.228, 3.814, 23.892], [0.936, 6.895, 19.69], [7.988, 7.068, 19.689], [9.768, 4.363, 18.24], [7.986, 7.92, 23.47], [7.379, 7.33, 12.432], [6.231, 5.254, 22.368], [2.731, 5.255, 22.375], [2.598, 4.247, 18.499], [3.165, 1.365, 14.144], [0.983, 7.922, 23.474], [9.731, 1.375, 23.84], [2.525, 3.342, 16.822], [3.028, 2.587, 19.617], [6.294, 0.187, 20.257], [9.733, 5.257, 22.376], [7.986, 6.666, 21.887], [2.638, 9.608, 18.184], [6.14, 7.862, 19.545], [6.344, 5.477, 20.29], [7.984, 4.14, 22.082], [7.987, 9.389, 22.077], [2.596, 5.579, 20.279], [2.733, 6.627, 23.846], [9.759, 3.016, 16.763], [2.729, 1.372, 23.83], [0.982, 4.141, 22.087], [6.236, 6.624, 23.84], [4.551, 6.753, 19.82], [9.719, 0.51, 20.101], [4.478, 4.137, 22.077], [7.981, 2.668, 23.469], [9.73, 3.817, 23.902], [4.534, 1.167, 19.729], [4.225, 0.243, 18.027], [0.979, 6.668, 21.892], [9.914, 9.877, 16.212], [9.048, 9.031, 11.644], [8.557, 0.458, 13.758], [3.498, 3.685, 12.826], [4.678, 1.75, 11.478], [7.355, 9.273, 12.934], [1.001, 5.598, 18.13], [5.971, 3.622, 16.858], [3.408, 9.792, 13.572], [0.129, 1.508, 14.585], [7.42, 8.243, 14.916], [8.155, 7.029, 16.197], [7.106, 5.425, 15.326], [2.434, 9.684, 16.133], [9.118, 6.701, 11.292], [5.883, 6.603, 13.753], [0.848, 8.337, 17.891], [1.973, 1.552, 15.843], [0.171, 6.804, 12.555], [4.473, 5.234, 18.464], [2.473, 5.572, 13.328], [8.866, 1.485, 15.866]]}, "structure_after_r2SCAN": {"cell_angstrom": [10.5, 10.5, 29.0], "elements": "Si O O Si O O Si O O O O O O O O O O O Si Si O Si O O O O Si Si O O Si O O Si Si O Si O Si Si O O O O Si Si O O O O O O O Si Si O O O Si Si Si O O Si O O O Si O O O Si O O O O Hf O O O O Hf O O O O Hf O O O O O O Hf O Hf O O Hf O O O O Hf Hf Hf Hf Hf O Hf Hf Hf Hf O Hf Hf Hf O Hf O O O O Hf O Hf O O O O O O O O O O Hf O O Hf O Hf O O O O O Eu O Zr O O Eu O O Zr O O Zr Eu O Eu O O O Zr", "tags": "0010011010001101100100001001101110110010011110000110110111001001011101011112112111121122221212222122122211212111212211221112211122121222112221121111111111111111111111", "positions_angstrom": [[9.808, 4.388, 5.894], [6.827, 3.411, 7.688], [8.373, 4.956, 11.764], [0.954, 9.727, 6.341], [6.502, 7.398, 5.345], [4.967, 6.755, 9.723], [2.918, 4.455, 9.016], [2.878, 5.903, 8.25], [8.389, 7.579, 9.667], [0.759, 0.532, 5.355], [5.803, 4.938, 5.897], [9.678, 7.114, 7.349], [5.126, 5.535, 12.178], [6.736, 10.452, 11.473], [9.866, 4.404, 7.508], [3.152, 8.427, 9.116], [9.68, 2.844, 12.537], [4.779, 7.23, 7.182], [6.358, 0.833, 6.329], [10.004, 1.364, 13.046], [8.28, 4.0, 5.499], [10.03, 7.358, 5.786], [0.396, 3.266, 5.401], [7.738, 0.859, 7.228], [6.098, 4.383, 10.053], [0.888, 8.255, 5.66], [6.811, 3.658, 6.091], [10.054, 10.028, 10.701], [3.058, 10.148, 11.266], [4.859, 0.7, 7.045], [10.385, 4.326, 9.05], [2.571, 7.659, 11.586], [7.844, 2.752, 15.089], [3.263, 0.778, 7.48], [5.809, 3.29, 8.893], [3.466, 4.754, 10.553], [3.914, 7.117, 8.525], [10.159, 9.804, 7.363], [6.321, 1.411, 10.988], [6.037, 6.415, 6.54], [4.265, 3.652, 8.506], [5.517, 8.874, 13.56], [6.09, 1.778, 9.422], [1.465, 3.793, 8.951], [4.996, 5.43, 10.618], [0.844, 1.93, 6.206], [7.196, 6.24, 7.699], [6.655, 10.052, 5.348], [10.175, 5.834, 5.219], [2.399, 2.344, 11.428], [10.366, 5.697, 9.887], [2.39, 1.992, 6.769], [0.854, 9.212, 10.131], [3.282, 1.246, 10.73], [7.415, 8.677, 5.742], [0.165, 0.564, 11.818], [9.414, 3.298, 9.909], [3.238, 1.002, 9.114], [9.21, 0.554, 7.875], [8.287, 7.394, 8.117], [8.696, 3.441, 11.379], [6.299, 2.237, 5.484], [8.869, 8.301, 5.098], [2.382, 8.824, 10.479], [10.222, 1.77, 7.406], [5.526, 4.132, 14.301], [7.375, 2.489, 11.549], [6.751, 3.95, 15.304], [7.6, 8.695, 7.385], [9.232, 0.292, 9.508], [2.43, 9.941, 7.009], [1.826, 6.927, 12.884], [8.722, 8.316, 17.854], [10.186, 8.332, 19.877], [10.417, 6.946, 15.811], [6.668, 9.217, 23.784], [1.095, 8.518, 15.772], [3.128, 0.228, 20.13], [3.169, 9.22, 23.786], [1.082, 3.436, 19.137], [10.182, 5.748, 20.022], [10.091, 9.737, 18.287], [3.44, 8.052, 19.152], [4.914, 6.814, 21.781], [1.496, 0.584, 18.076], [2.046, 8.192, 14.019], [4.912, 2.817, 23.358], [10.166, 6.778, 23.742], [1.416, 9.539, 21.972], [3.166, 3.965, 23.795], [8.414, 5.741, 17.983], [6.663, 1.524, 23.728], [6.397, 2.681, 19.445], [3.166, 0.154, 22.252], [1.408, 1.569, 21.773], [6.668, 0.155, 22.256], [4.912, 1.564, 21.772], [8.714, 0.779, 17.819], [10.167, 0.159, 22.258], [10.168, 9.222, 23.79], [8.721, 3.422, 19.045], [4.917, 9.537, 21.966], [8.416, 1.568, 21.776], [4.918, 8.071, 23.362], [1.615, 1.679, 19.739], [8.228, 1.576, 19.623], [1.413, 2.817, 23.362], [6.842, 4.384, 18.539], [6.661, 3.965, 23.785], [1.35, 7.011, 19.589], [8.432, 7.157, 19.6], [10.215, 4.431, 18.104], [8.419, 8.071, 23.363], [7.534, 7.355, 12.459], [6.664, 5.405, 22.261], [3.165, 5.406, 22.268], [3.028, 4.392, 18.412], [3.403, 1.561, 14.177], [1.417, 8.073, 23.367], [10.164, 1.526, 23.733], [2.866, 3.577, 16.718], [3.455, 2.699, 19.472], [6.712, 0.321, 20.175], [10.166, 5.408, 22.269], [8.419, 6.817, 21.78], [3.069, 9.725, 18.081], [6.584, 7.953, 19.454], [6.768, 5.586, 20.204], [8.417, 4.291, 21.975], [8.42, 9.54, 21.97], [3.026, 5.719, 20.186], [3.166, 6.778, 23.739], [10.238, 3.004, 16.7], [3.162, 1.523, 23.723], [1.415, 4.292, 21.98], [6.669, 6.775, 23.733], [4.986, 6.874, 19.719], [10.154, 0.628, 20.025], [4.911, 4.288, 21.97], [8.414, 2.819, 23.362], [10.163, 3.968, 23.795], [4.967, 1.298, 19.63], [4.658, 0.339, 17.96], [1.412, 6.82, 21.785], [10.346, 9.986, 16.177], [9.197, 9.033, 11.639], [8.771, 0.502, 13.768], [3.631, 3.673, 12.867], [4.749, 1.62, 11.502], [7.544, 9.302, 12.925], [1.414, 5.715, 18.051], [6.325, 3.666, 16.841], [3.658, 9.935, 13.585], [0.361, 1.591, 14.444], [7.767, 8.369, 14.918], [8.508, 7.113, 16.134], [7.453, 5.492, 15.333], [2.813, 9.728, 16.064], [9.232, 6.71, 11.271], [6.032, 6.587, 13.774], [1.261, 8.443, 17.877], [2.126, 1.751, 15.862], [0.26, 6.838, 12.604], [4.91, 5.355, 18.386], [2.568, 5.599, 13.373], [9.18, 1.503, 15.782]]}, "run_times": ["melt and quench of 2 cells with the learned potential PET-MAD, 64 runs (166 atoms): 3,130 to 5,239 s each on 4 vCPUs (AMD EPYC, Intel Xeon).", "r²SCAN relaxation in VASP, 128 runs (166 atoms): 823 to 12,157 s each on 16 vCPUs (AMD EPYC, Intel Xeon).", "HSE06 single point in VASP, 4 runs (166 atoms): 1,653 to 2,322 s each on 16 vCPUs (AMD EPYC, Intel Xeon)."]}